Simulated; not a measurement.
{"formula": "BiNi2ScO6", "space_group": "R3", "property": "lattice thermal conductivity", "of": {"temperature_K": 600}, "method": {"name": "the phonons' Boltzmann equation with three-phonon, four-phonon and isotope scattering but none by spins, and wave-like tunnelling between branches, on forces from r²SCAN+U", "program": "The DFT code, phono3py 4.13 and FourPhonon 1.3, with our own scripts for the force constants", "known_error": "In our test of r²SCAN near 300 K on 44 crystals that are bonded in three dimensions, it lay typically 13% above single crystals' measured values and 50% above polycrystals', and one in ten was off by a factor of 2. None of those was a metal or a magnet, or held hydrogen."}, "notes": ["The crystal is taken as perfectly ordered, and any mixing of its elements on one kind of site, as in a solid solution, would usually lower the conductivity, and greatly if their masses differ widely.", "The conductivity is a mean over directions, for the perfect lattice as it is at 0 K, whether or not that survives to this temperature.", "The force constants were fitted to the forces in 142 randomly displaced supercells, with Born charges found by perturbation theory with PBEsol+U, on the crystal as relaxed in that, with a U of 6.2 eV on Ni.", "The forces are those of the ferrimagnetic state that was calculated, at 0 K. Heat that the spins carry is left out, and so is their scattering of phonons. That scattering would lower the lattice's part, above all where the spins are disordered. In our test at 300 K, MnF₂, MnO and MnTe, and NiO and Fe₂O₃ with a U, came out at 0.7 to 1.4 times their measured conductivities, but Cr₂O₃ at 3.4 times.", "The strongest bonds set the cubic forces' share, which says little of a loosely held atom.", "The carriers' medians are weighted by the heat that each mode carries, and that of the free path needn't be the product of the other two. These medians follow whichever modes still carry the heat, so more scattering can raise them.", "Branches are counted from the lowest at each wavevector.", "The phonons' mesh has 1,089 wavevectors, and a listed mode's share of the heat is that of all its equivalent wavevectors together. The modes nearest Γ also stand for the longer waves that the mesh misses, so their shares, and those of the lowest frequencies, depend on the mesh.", "Tunnelling between branches is in the conductivity, and is left out of the shares of the heat and of the medians.", "An element's sites are numbered in the order in which the structure lists them.", "The heat capacity and the diffusivity too are the vibrations' alone.", "Wavevectors q are in the reciprocal axes of the conventional cell.", "The vibrations are calculated without spin–orbit coupling, which can shift them with such heavy atoms.", "The remaining notes are on the crystal's structure and ground state.", "In our tests on oxides of divalent Mn or Ni, the gap in r²SCAN with a U was mostly too narrow, by up to 1.8 eV.", "r²SCAN+U can choose the wrong magnetic order, or give one to a crystal that really has none."], "structure": {"cell": {"a": 5.264, "c": 14.206}, "sites": [["Bi", "3a", 0, 0, 0], ["Ni", "3a", 0, 0, 0.2038], ["Ni", "3a", 0, 0, 0.7028], ["Sc", "3a", 0, 0, 0.4963], ["O", "9b", 0.0357, 0.6751, 0.7697], ["O", "9b", 0.0375, 0.3615, 0.2703]], "relaxed_in": "r²SCAN+U (U = 2.4 eV on Ni)", "starting_structure": "a calculated one from the Alexandria database"}, "values": {"conductivity_W_per_m_K": 4.9, "conductivity_by_axis_W_per_m_K": {"a": 4.8, "b": 4.8, "c": 5.1}, "isotopically_pure_conductivity_W_per_m_K": 4.9, "conductivity_in_100_nm_grains_W_per_m_K": 3.1, "frequency_below_which_heat_is_carried_in_100_nm_grains_cm-1": {"50%": 72, "90%": 201}, "percent_of_heat_by_the_lowest_three_branches_in_100_nm_grains": 87, "lattice_thermal_diffusivity_mm2_per_s": 1.4, "isochoric_heat_capacity_MJ_per_m3_K": 3.41, "heat_carriers": {"median_free_path_nm": 44, "median_speed_km_per_s": 3.1, "median_lifetime_ps": 12, "percent_of_heat_capacity_that_carries_half_the_heat": 0.36}, "frequency_below_which_heat_is_carried_cm-1": {"50%": 56, "90%": 110}, "percent_of_heat_by_frequency_cm-1": {"0 to 25": 9, "25 to 50": 39, "50 to 75": 21, "75 to 100": 18, "100 to 125": 5, "125 to 150": 0, "150 to 175": 1, "175 to 200": 1, "200 to 225": 2, "over 225": 4}, "percent_of_heat_by_branch": {"1": 40, "2": 23, "3": 29, "4": 0, "5": 1, "6": 1, "7 to 30": 7}, "modes_that_carry_the_most_heat": [{"branch": 3, "at": "q = (1/11, 0, 0)", "equivalent_wavevectors": 6, "frequency_cm-1": 43, "speed_km_per_s": 6.3, "lifetime_ps": 30, "percent_of_heat": 8.5}, {"branch": 1, "at": "q = (1/11, 0, 0)", "equivalent_wavevectors": 6, "frequency_cm-1": 22, "speed_km_per_s": 3.3, "lifetime_ps": 74, "percent_of_heat": 5.8}, {"branch": 1, "at": "q = (1/11, 0, 1/3)", "equivalent_wavevectors": 6, "frequency_cm-1": 32, "speed_km_per_s": 3.1, "lifetime_ps": 72, "percent_of_heat": 5.0}, {"branch": 1, "at": "q = (0, 1/11, 1/3)", "equivalent_wavevectors": 6, "frequency_cm-1": 33, "speed_km_per_s": 3.1, "lifetime_ps": 65, "percent_of_heat": 4.7}, {"branch": 3, "at": "q = (0, 0, 1/3)", "equivalent_wavevectors": 2, "frequency_cm-1": 45, "speed_km_per_s": 5.6, "lifetime_ps": 44, "percent_of_heat": 4.5}, {"branch": 2, "at": "q = (1/11, 0, 0)", "equivalent_wavevectors": 6, "frequency_cm-1": 24, "speed_km_per_s": 3.5, "lifetime_ps": 33, "percent_of_heat": 2.9}, {"branch": 3, "at": "q = (1/11, 0, 1/3)", "equivalent_wavevectors": 6, "frequency_cm-1": 62, "speed_km_per_s": 5.7, "lifetime_ps": 9.6, "percent_of_heat": 2.3}, {"branch": 3, "at": "q = (1/11, 1/11, 0)", "equivalent_wavevectors": 6, "frequency_cm-1": 72, "speed_km_per_s": 5.8, "lifetime_ps": 11, "percent_of_heat": 2.2}], "heat_capacity_weighted_anharmonic_linewidth_percent_of_frequency": 3.3, "cubic_forces_at_classical_thermal_displacements_percent_of_harmonic": 23, "four_phonon_percent_of_heat_carrying_phonons_scattering": 6, "tunnelling_percent_of_conductivity": 8}, "ground_state": {"method": "r²SCAN+U", "program": "dft", "energy_above_hull_meV_per_atom": 7, "magnetic_order": "ferrimagnetic"}, "notes_on_the_results": {"notes": ["The conductivity would be 5% higher without four-phonon scattering, and unchanged in the relaxation-time approximation.", "Our own correction for the longest sound waves, which phono3py's mesh samples poorly, gives 16% of the conductivity.", "The grains' walls are taken to scatter every phonon. The conductivity in grains includes 0.38 W/(m K) of tunnelling, which was calculated again with the walls' scattering added to the modes' widths.", "Tunnelling isn't calculated again for the mean values without four-phonon scattering and with one isotope of each element, but is held at 0.38 W/(m K).", "By the fitted force constants, the lowest optical mode at Γ is 158 cm⁻¹, moving the atoms mostly along c, with 53% of its kinetic energy on Ni (51% on Ni2) and 33% on Bi; and the lowest mode of the waves that double the cell, at q = (0, 1/2, 1), is 93 cm⁻¹, with 69% of its kinetic energy on Bi, 14% on Ni and 11% on O. A mode can be low because its atoms are heavy, so these shares needn't show which atom is held most loosely.", "A separate calculation of its harmonic spectrum, by frozen waves, found no imaginary mode at its own wavevectors.", "The remaining notes are on the crystal's structure and ground state.", "Its opposed Ni moments are equal, as in an antiferromagnet, and it counts as ferrimagnetic only because no symmetry relates their sites."]}, "run_times": {"this_property": ["Drawing of randomly displaced supercells: 2 s on 4 vCPUs (AMD EPYC).", "r²SCAN+U single point, 146 runs (spin-polarised): from 11 s (40 atoms, 12 k-points) to 35 s (50 atoms, 16 k-points) on 16 vCPUs, summing to 47 min.", "PBEsol+U single point, 2 runs (10 atoms, spin-polarised): 9 s (98 k-points) and 22 s (7×7×7 k-mesh) on 4 vCPUs (AMD EPYC).", "PBEsol+U relaxation (10 atoms, 98 k-points, spin-polarised, 5 steps): 14 s on 4 vCPUs (AMD EPYC).", "PBEsol+U single point with band energies (10 atoms, 7×7×7 k-mesh, bands at 92 k-points, spin-polarised): 14 s on 16 vCPUs (AMD EPYC).", "PBEsol+U single point with band energies (10 atoms, 7×7×7 k-mesh, bands at 18 k-points, spin-polarised): 18 s on 4 vCPUs (AMD EPYC).", "PBEsol+U DFPT permittivity and Born charges with their ground state (10 atoms, 6×6×6 k-mesh, further k-points of its own for the field's response, spin-polarised): 41 s on 16 vCPUs (AMD EPYC).", "phono3py and FourPhonon, phonon Boltzmann transport with three-phonon scattering and randomly sampled four-phonon processes, after a fit of force constants to given forces (10 atoms, 1,089 three-phonon q-points): 6.1 min on 16 vCPUs (AMD EPYC).", "Together these used 14 vCPU-hours."]}}